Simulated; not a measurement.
{"formula": "Nb2(PO4)3", "space_group": "Pbcn", "property": "band gap", "method": {"name": "HSE06, without phonons or spin–orbit coupling", "program": "dft", "known_error": "In our tests HSE06 and r²SCAN disagreed on which magnets are half-metals, as on Co₂MnSi and Co₂FeSi, and we have no test of one spin's gap against measurement."}, "notes": ["HSE06 exaggerates a metal's splitting of the spins, and can make a half-metal of one that really has no such gap, or no moments.", "The calculation keeps the crystal's symmetry, so it could miss a gap that needs orbitals or charges to order, or atoms to pair.", "Spin–orbit coupling, which is left out, can open a gap in a partly filled 4d or 5d shell.", "An atomic sphere holds only a third to three quarters of a 4d or 5d ion's spin.", "The remaining notes are on the crystal's structure and ground state.", "Without a U, r²SCAN can turn an insulating oxide or halide with moments into a metal.", "r²SCAN can give a metal moments that are too large, or that the real one lacks, and can choose the wrong order."], "caution": "The crystal's structure or ground state is in some doubt; see the notes after the results.", "values": {"band_gap_eV": 0.0, "gap_of_one_spin_eV": 5.21, "sizes_of_the_largest_moments_within_atomic_spheres_μB": {"Nb": 0.25}}, "structure": {"cell": {"a": 12.115, "b": 8.802, "c": 8.875}, "sites": [["Nb", "8d", 0.1186, 0.2474, 0.0356], ["P", "4c", 0, 0.9702, 0.25], ["P", "8d", 0.1445, 0.3955, 0.3837], ["O", "8d", 0.0327, 0.3266, 0.4252], ["O", "8d", 0.0616, 0.1317, 0.8606], ["O", "8d", 0.0845, 0.0703, 0.169], ["O", "8d", 0.1434, 0.4335, 0.9076], ["O", "8d", 0.1716, 0.3615, 0.2189], ["O", "8d", 0.2324, 0.3236, 0.487]], "relaxed_in": "r²SCAN", "starting_structure": "a calculated one from the Materials Project"}, "ground_state": {"method": "r²SCAN", "program": "dft", "energy_above_hull_meV_per_atom": 0, "band_gap_eV": 0.0, "magnetic_order": "ferromagnetic", "kind_of_order_is_decided_in_this_method": false}, "notes_on_the_results": {"notes": ["The bands touch, cross or nearly do, so any gap is under 0.05 eV.", "The band edges aren't followed once the gap has closed, so how far the bands overlap or have crossed is unknown.", "It is a half-metal in HSE06: the minority spin has a gap of 5.21 eV, with the Fermi level about 4.3 eV above the gap's lower edge.", "In r²SCAN it is a half-metal too.", "The remaining notes are on the crystal's structure and ground state.", "The crystal's relaxation began in space group P2_1/c with 68 atoms in the primitive cell, and ended within 0.03 Å of the higher symmetry of space group Pbcn.", "The magnetic order is undecided, since the lowest states are too close to rank with confidence.", "The ground state's Fermi level lies about 0.3 eV above a gap of about 3.4 eV, with 4 electrons between them for every 68 atoms."]}, "run_times": {"this_property": ["HSE06 single point with band energies, 2 runs (68 atoms, 8 k-points, bands at 11 k-points, spin-polarised): 2.3 to 5.9 min each on 32 vCPUs.", "PBEsol+U single point, 2 runs (68 atoms, 4 k-points, spin-polarised): 31 to 33 s each on 4 vCPUs (Intel Xeon).", "PBEsol+U search for the lowest filling of the orbitals (68 atoms, 4 k-points, spin-polarised, light settings): 6.5 min on 16 vCPUs (Intel Xeon).", "Together these used 6.2 vCPU-hours."]}}